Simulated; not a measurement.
{"formula": "Sr4O(SeO3)Se2", "space_group": "Pm", "property": "spin–orbit splittings at the band edges", "method": {"name": "r²SCAN with spin–orbit coupling", "program": "dft", "known_error": "In our tests on 11 semiconductors with no atom heavier than tellurium, r²SCAN's split-off energies were typically 5% under the measured ones (in Carrier and Wei, arXiv:cond-mat/0403409), while its gaps are usually too narrow, and its spin splittings have had only one test against measurement (Sakano et al., arXiv:1205.3005)."}, "notes": ["The bands, and so the gap, were made self-consistent with spin–orbit coupling, with no atom moved.", "Coordinates of k are in the reciprocal axes of the conventional cell.", "The remaining notes are on the crystal's structure and ground state.", "The gap in r²SCAN is typically 20 to 30% too narrow, by our tests."], "values": {"r²SCAN_gap_without_the_coupling_eV": 2.87, "r²SCAN_gap_with_the_coupling_eV": 2.84, "valence_top_at": "near k = (0, 0, 0.42)", "conduction_bottom_at": "Γ", "valence_spin_splitting_meV": 8, "valence_spin_splitting_coefficient_α_eV_Å": 0.06, "conduction_spin_splitting_meV": 0, "conduction_spin_splitting_coefficient_α_eV_Å": "under 0.05"}, "structure": {"cell": {"a": 4.202, "b": 9.215, "c": 6.625, "beta": 108.35}, "sites": [["Sr", "1a", 0, 0, 0], ["Sr", "1b", 0.0506, 0.5, 0.0975], ["Sr", "2c", 0.7482, 0.2758, 0.4988], ["O", "1a", 0.8819, 0, 0.5886], ["O", "1b", 0.6701, 0.5, 0.332], ["O", "2c", 0.1809, 0.1422, 0.3557], ["Se", "1a", 0.2561, 0, 0.5379], ["Se", "2c", 0.4516, 0.2586, 0.8931]], "relaxed_in": "r²SCAN", "starting_structure": "a calculated one from the Alexandria database"}, "ground_state": {"method": "r²SCAN", "program": "dft", "energy_above_hull_meV_per_atom": 116, "magnetic_order": "none"}, "notes_on_the_results": {"notes": ["Without the coupling, neither edge is a threefold level that lies clear of the other bands, so no split-off energy is given.", "Spins at the valence edge: the band's two branches lie 7.7 meV apart. The edge lies 0.083 Å⁻¹ from the zone-boundary point k = (0, 0, 0.5), where time reversal makes them meet, and 2.2 meV higher than the band there. Near that point they part by 2αk, with a linear coefficient α of 0.06 eV Å along [1 0 −1], under 0.05 along [0 1 0], and next to nothing at right angles to both. The spins mix Rashba's pattern with Dresselhaus's. Their component along any one axis makes up at most 84% of their squared length, with each direction of k weighted by its splitting squared. Rashba's pattern makes up 53% of the spins' squared length, with the same weights.", "Spins at the conduction edge: the band's two branches lie within 1 meV of each other. Near Γ they have no splitting that is linear in k, or one with a coefficient under 0.05 eV Å. The fit gives about 0.020, which is too small to be resolved here."]}, "run_times": {"this_property": ["r²SCAN+SOC single point with band energies (11 atoms, 40 k-points, with a search for the band edges over many further k-points): 53 s on 16 vCPUs (AMD EPYC)."]}}